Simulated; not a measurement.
{"formula": "CaSnSb", "space_group": "P4/nmm", "property": "optical response and colour of a metal", "method": {"name": "r²SCAN+rVV10", "program": "dft", "known_error": "In our tests on 21 metals, its reflectance near 633 nm missed the measured one by 4 percentage points in the median, but by 19 to 28 in copper, TiN and AuAl₂, and in an earlier test by 38 in VN."}, "notes": ["The spectrum is that of independent particles, without local fields or spin–orbit coupling. The free electrons' damping isn't calculated, but taken as 0.1 eV. The transitions between bands are smeared by 0.1 eV, and their lifetimes, which would smooth peaks and dips, are left out.", "A reflectance is a flat surface's at normal incidence, and the colour is that of its mirror reflection in daylight. They and ε are means over polarisations. The film is free-standing and has that mean ε, and the sunlight is AM1.5G. The sphere is far smaller than the wavelength, and a value for a range is a mean over photon energy. The dip is the lowest clear local minimum from 390 to 750 nm, and its place is only rough.", "The lowest plasmon is taken as the first energy at which ε₁ rises through zero with an ε₂ under 2, or under 5 if that zero is sharp. The strongest peak of energy loss can lie far higher. Over 8 eV ε₁ often grazes zero, so the plasmon can be many eV wide, and another zero could have counted. Its energy hasn't been tested against measurement."], "values": {"unscreened_plasma_energy_of_free_electrons_eV": 4.06, "least_unscreened_plasma_energy_over_polarisations_eV": 2.27, "polarisation_of_plasmon_and_onset": "across c", "lowest_plasmon_eV": 13.39, "interband_onset_eV": null, "reflectance_percent": {"450 nm": 39, "550 nm": 46, "633 nm": 47, "650 nm": 48}, "permittivity_at_633_nm": {"ε1": 5.3, "ε2": 10}, "dip_in_reflectance": {"wavelength_nm": 400, "reflectance_percent": 37}, "interband_ε2": {"0.5 eV": 4.4, "0.75 eV": 4.2, "1 eV": 6.8, "1.25 eV": 12, "1.5 eV": 13, "2 eV": 10, "3 eV": 11, "5 eV": 7.4}, "colour_CIELAB": {"L*": 73, "a*": -1, "b*": 6, "C*": 7}, "sunlight_absorbed_by_an_opaque_piece_percent": 53, "daylight_through_a_10_nm_film_percent": 36, "width_of_hyperbolic_range_eV": 0.18, "absorption_of_a_small_sphere_in_water_um2_per_um3": {"400 to 700 nm": 19, "700 to 1350 nm": 6.8}, "mean_interband_ε2_from_800_to_2500_nm": 7.9}, "structure": {"origin_choice": 2, "cell": {"a": 4.438, "c": 9.356}, "sites": [["Ca", "2c", 0.25, 0.25, 0.175], ["Sn", "2c", 0.25, 0.25, 0.5366], ["Sb", "2c", 0.25, 0.25, 0.8319]], "relaxed_in": "r²SCAN+rVV10", "starting_structure": "a calculated one from the Alexandria database"}, "ground_state": {"method": "r²SCAN+rVV10", "program": "dft", "energy_above_hull_meV_per_atom": 44, "magnetic_order": "none"}, "notes_on_the_results": {"notes": ["The free electrons' plasma energy is 4.06 eV (4.7 across c and 2.3 along c). The plasmon is given for light polarised across c, where the crystal conducts best. That polarisation's ε₁ first rises through zero at 1.05 eV, but with an ε₂ of 11 that is too damped to count as a plasmon. The lowest zero that is sharp, or has little loss, is the plasmon at 13.39 eV.", "Up to 8 eV, the mean ε₂ of the transitions between bands has local peaks of 14 at 1.6 eV, 13 at 2.6 eV and 16 at 3.8 eV. For light polarised across c, the ε₂ of the transitions between bands is already over 1 at 0.3 eV, the lowest energy that is looked at, so no onset is given. A clear window, in which it stays under 1 just above the plasmon, is looked for only where the plasmon lies under 5 eV.", "At 633 nm, by axis, ε is −2.2 + 11i across c and 20 + 8.3i along c. Depending on the polarisation, it reflects 49% across c and 43% along c, a contrast of 6 points.", "The absorption of a small sphere of it in water has no strong, clear peak between 0.5 and 5 eV, but rises to 62 μm² per μm³ by 5 eV. The sphere's plasmon needs ε₁ near −3.5 and a small ε₂.", "From 0.71 eV to 0.89 eV the crystal is hyperbolic: ε₁ is negative for one polarisation and positive for another, and in both larger in size than ε₂. The loss matters least at 0.83 eV, where ε is −14 + 8.4i across c and 9.2 + 5.6i along c. Its lower end is set by the positive ε₁, and just beyond it ε is 5.9 + 6.2i along c. Its upper end is set by the negative ε₁, and just beyond it ε is −8.3 + 8.6i across c."]}, "run_times": {"this_property": ["r²SCAN+rVV10 single point with independent-particle optics (6 atoms, 300 k-points, 75-point k-mesh for the optics, 100 bands, k·p interpolation between the k-points): 47 s on 4 vCPUs (AMD EPYC)."]}}